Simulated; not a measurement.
{"formula": "CsFeBP2O8(OH)", "space_group": "P2_1/c", "property": "electric field gradients and quadrupole couplings", "method": {"name": "r²SCAN+U (U = 2.5 eV on Fe)", "program": "dft", "known_error": "In our tests on 74 crystals, none a known magnet or with a U, 83 quadrupole couplings lay typically 10% from the measured ones, but small ones can be far off, and in four salts with nearly degenerate d orbitals Fe's Mössbauer splittings were mostly 1.6 to 3 times too large."}, "notes": ["The gradients are for atoms at rest. Vzz is the tensor's principal value of largest size. A coupling is the size of eQVzz/h, for the isotope's tabulated quadrupole moment Q (Stone, IAEA, INDC(NDS)-0833, 2021). A site's number counts its element's sites in the structure's order.", "The gradients are those of the magnetic state, whose order, uneven filling of the orbitals or slight distortion can give a site a gradient or an asymmetry that the structure's symmetry forbids. Where it makes a site's atoms differ, the largest is given. An NQR line leaves out the hyperfine field of that order, which would split it.", "Our tests had no ²H. Where water or a CH₃, NH₃ or NH₄ group turns, a measured coupling is an average, and can be far smaller.", "The remaining notes are on the crystal's structure and ground state.", "In our tests on oxides, the gap in r²SCAN with a U missed measured ones by 0.5 eV on average, and was about as often too wide as too narrow.", "r²SCAN+U can choose the wrong magnetic order, or give one to a crystal that really has none."], "caution": "Some of these results are doubtful; see the notes after them.", "structure": {"cell": {"a": 9.436, "b": 8.641, "c": 9.825, "beta": 103.13}, "sites": [["Cs", "4e", 0.1938, 0.1108, 0.0559], ["Fe", "4e", 0.204, 0.6562, 0.9307], ["H", "4e", 0.4043, 0.0646, 0.511], ["B", "4e", 0.3409, 0.0433, 0.6974], ["P", "4e", 0.0746, 0.569, 0.203], ["P", "4e", 0.4185, 0.7321, 0.7174], ["O", "4e", 0.0717, 0.5099, 0.8105], ["O", "4e", 0.0843, 0.6641, 0.0748], ["O", "4e", 0.1012, 0.665, 0.3374], ["O", "4e", 0.1964, 0.0592, 0.7263], ["O", "4e", 0.3183, 0.0378, 0.543], ["O", "4e", 0.3445, 0.6317, 0.8077], ["O", "4e", 0.3543, 0.7154, 0.5621], ["O", "4e", 0.4177, 0.1849, 0.7528], ["O", "4e", 0.4211, 0.5945, 0.263]], "relaxed_in": "r²SCAN+U (U = 2.5 eV on Fe)", "starting_structure": "a measured one from the Crystallography Open Database"}, "values": {"sites": {"Cs": {"Vzz_1e21_V_per_m2": 5.46, "asymmetry": 0.84, "isotope": "133Cs", "quadrupole_coupling_size_MHz": 0.453, "highest_NQR_line_MHz": 0.09}, "Fe": {"Vzz_1e21_V_per_m2": 2.1, "asymmetry": 0.86}, "H": {"Vzz_1e21_V_per_m2": 4.37, "asymmetry": 0.07, "isotope": "2H", "quadrupole_coupling_size_MHz": 0.302, "highest_NQR_line_MHz": 0.232}, "B": {"Vzz_1e21_V_per_m2": -0.2, "asymmetry": 0.5, "Vzz_axis": "at 22° to its shortest bond (to O)", "isotope": "11B", "quadrupole_coupling_size_MHz": 0.197, "highest_NQR_line_MHz": 0.103}, "P1": {"Vzz_1e21_V_per_m2": 2.89, "asymmetry": 0.29}, "P2": {"Vzz_1e21_V_per_m2": -3.33, "asymmetry": 0.25}, "O1": {"Vzz_1e21_V_per_m2": 9.48, "asymmetry": 0.13, "isotope": "17O", "quadrupole_coupling_size_MHz": 5.87, "highest_NQR_line_MHz": 1.75}, "O2": {"Vzz_1e21_V_per_m2": 9.1, "asymmetry": 0.32, "isotope": "17O", "quadrupole_coupling_size_MHz": 5.63, "highest_NQR_line_MHz": 1.66}, "O3": {"Vzz_1e21_V_per_m2": 9.6, "asymmetry": 0.24, "isotope": "17O", "quadrupole_coupling_size_MHz": 5.94, "highest_NQR_line_MHz": 1.76}, "O4": {"Vzz_1e21_V_per_m2": 11.5, "asymmetry": 0.56, "isotope": "17O", "quadrupole_coupling_size_MHz": 7.09, "highest_NQR_line_MHz": 2.02}, "O5": {"Vzz_1e21_V_per_m2": 13.0, "asymmetry": 0.91, "isotope": "17O", "quadrupole_coupling_size_MHz": 8.07, "highest_NQR_line_MHz": 2.17}, "O6": {"Vzz_1e21_V_per_m2": 9.39, "asymmetry": 0.26, "isotope": "17O", "quadrupole_coupling_size_MHz": 5.81, "highest_NQR_line_MHz": 1.72}, "O7": {"Vzz_1e21_V_per_m2": 9.04, "asymmetry": 0.3, "isotope": "17O", "quadrupole_coupling_size_MHz": 5.59, "highest_NQR_line_MHz": 1.65}, "O8": {"Vzz_1e21_V_per_m2": 12.2, "asymmetry": 0.37, "isotope": "17O", "quadrupole_coupling_size_MHz": 7.57, "highest_NQR_line_MHz": 2.21}, "O9": {"Vzz_1e21_V_per_m2": 12.4, "asymmetry": 0.37, "isotope": "17O", "quadrupole_coupling_size_MHz": 7.67, "highest_NQR_line_MHz": 2.24}}}, "ground_state": {"method": "r²SCAN+U", "program": "dft", "energy_above_hull_meV_per_atom": 0, "magnetic_order": "antiferromagnetic"}, "notes_on_the_results": {"notes": ["By Löwdin's projections, B's p orbital along the axis of Vzz holds 0.58 electrons, and the two across it 0.58 each on average. These counts move charge from anions to cations, so they compare only between sites with like neighbours, and to about 0.03 electron. In our tests an imbalance of under 0.2 electron followed the gradient poorly.", "Where the asymmetry is near 1, Vzz's sign and axis say little."]}, "run_times": {"this_property": ["r²SCAN+U single point with electric field gradients (60 atoms, 60 k-points, spin-polarised): 2.6 min on 16 vCPUs (AMD EPYC).", "r²SCAN+U single point (60 atoms, 60 k-points, spin-polarised): 2.4 min on 16 vCPUs (AMD EPYC).", "Together these used 79 vCPU-minutes."]}}